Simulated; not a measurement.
{"material": "amorphous SiO₂/largely crystalline HfO₂ with an oxide layer of 75% Pb and 25% Ce", "family": "dipole layers between amorphous silica and largely crystalline hafnia", "design": {"dopant": "Pb", "codopant": "Ce", "share": 25}, "added_cations_1e14_per_cm2": {"Ce": 1.81, "Pb": 5.44}, "method": "Learned potentials made this structure. NEP89 quenched the two films, and PET-MAD relaxed them, and then, with every mass set to 25 u, melted the middle of the stack at 5000 K, held it at 3200 K for 4.5 ps, cooled it to 1400 K in 9 ps and then to 100 K, and relaxed it. r²SCAN at 500 eV (PAW, Γ point, dipole correction) then relaxed it for up to 12 steps, towards 0.12 eV/Å. Atoms tagged 0 stayed where the potentials put them, and those tagged 2 moved as one body. The undoped stacks' and crystalline oxides' values were calculated beforehand in the DFT code, with the same PAW files. A threshold shift is the vacuum step of a blank, which is the same stack with a layer of HfO₂, less this stack's.", "check_against_measurements": "This method missed its check: for six elements, differences between mean shifts were 0.32 V off, where 0.25 was allowed and predicting no change gives 0.44. That supports a large change's direction, and not its size. The other quantities are unchecked. No measured shift was compared for Ce. No measured shift was compared for Pb.", "limits": "There is no silicon channel, gate metal or fixed charge, and the layer was put at the interface by hand. The potentials have no explicit long-range electrostatics. PET-MAD's energies favour large dipoles more than r²SCAN's do, so it probably exaggerates differences between layers. The slab's free faces can set its gap. The melt's height is fixed by an assumed volume for each oxide, which the added thickness mostly repeats.", "note": "This is one small glass. Its step scatters from glass to glass by 0.6 to 1.2 V, depending on the layer, so only the mean of many is a prediction. A state's shares are as the DFT code divides it among the atoms, and another division would give other shares.", "zero_of_the_shifts": "The blank only adds HfO₂ to HfO₂, which should shift nothing, yet its vacuum step lies 0.26 ± 0.05 V from that of the stack with no layer, for an unknown cause. So the zero of these shifts is unsure by about that much, and those from the blank were mostly more negative than the measured ones.", "threshold_shift_of_all_cells_V": {"mean": -0.707, "standard_error": 0.065, "cells": 122, "mean_from_the_stack_with_no_layer": -0.448}, "r2SCAN": {"vacuum_step_hafnia_less_silica_eV": -1.697, "slab_gap_eV": 0.824, "highest_filled_state_shares": {"O": 0.69, "Si": 0.04, "Hf": 0.0, "Pb": 0.27, "Ce": 0.0}, "lowest_empty_state_shares": {"O": 0.03, "Si": 0.0, "Hf": 0.0, "Pb": 0.0, "Ce": 0.97}, "threshold_shift_V": -0.125, "largest_force_left_eV_per_angstrom": 0.116, "dopants": {"Ce": {"effective_coordination_number": 5.17, "oxygen_bond_angstrom": 2.223, "share_of_its_oxygens_on_Si": 0.36, "share_of_its_oxygens_on_Hf": 0.55}, "Pb": {"effective_coordination_number": 3.48, "oxygen_bond_angstrom": 2.378, "share_of_its_oxygens_on_Si": 0.5, "share_of_its_oxygens_on_Hf": 0.55}}, "Si_O_Si_bridges": 41, "oxygens_on_one_Si": 14, "O_O_bonds": 0}, "structure_from_the_learned_potentials": {"cell_angstrom": [10.5, 10.5, 30.0], "elements": "O O Si O O O O O O Si Si Si Si O O Si O Si O O O Si Si O O Si O O Si O O O O Si O Si Si O O Si O O O O O O O O Si O O O Si O O O O Si Si Si Si O Si Si O O O O O Si O O Hf O O Hf O Hf Hf O O O Hf Hf O O Hf O Hf O Hf O O O Hf O Hf O O O O O Hf O O O O O O O O O O O O O O O O Hf O O Hf Hf O O O Hf O O Hf Hf O O O Hf O O Hf Hf O Hf Hf Hf O O O Pb Pb O O O Pb Ce Pb Ce Pb O O O Pb O", "tags": "110010010100100011101110111010101001111001101001011001010110000100111010212121212121211122222212111112212222111211112111111211222211222212212122111111111111111111", "positions_angstrom": [[4.59, 8.464, 13.923], [4.823, 8.55, 10.094], [0.344, 5.976, 6.348], [9.718, 9.804, 5.537], [4.818, 3.104, 10.746], [4.152, 6.838, 8.035], [7.251, 0.693, 5.421], [8.652, 9.548, 15.795], [0.529, 8.757, 7.655], [7.154, 10.209, 15.674], [0.458, 9.596, 9.027], [3.5, 6.407, 6.608], [1.475, 4.216, 10.542], [6.832, 5.11, 6.898], [0.654, 3.058, 8.08], [5.507, 4.121, 6.767], [6.75, 10.469, 9.872], [9.001, 8.09, 11.078], [7.823, 5.575, 9.245], [6.113, 8.684, 8.041], [3.054, 1.993, 8.841], [4.011, 3.274, 9.345], [5.061, 3.981, 12.106], [4.323, 5.068, 6.151], [1.6, 9.284, 10.146], [1.44, 8.435, 11.51], [0.272, 5.103, 10.075], [5.189, 3.599, 8.275], [1.418, 2.001, 9.021], [5.562, 2.706, 5.895], [6.593, 4.382, 12.405], [8.28, 10.356, 7.624], [5.266, 10.143, 12.017], [6.818, 10.139, 8.308], [4.544, 0.043, 5.505], [6.057, 9.382, 10.839], [2.984, 8.204, 13.978], [1.896, 4.54, 12.133], [9.553, 8.912, 9.739], [5.759, 1.071, 6.058], [3.595, 9.379, 7.655], [1.17, 2.577, 10.531], [5.497, 4.529, 16.155], [9.48, 6.137, 7.278], [4.33, 3.19, 13.308], [8.721, 3.647, 7.628], [3.735, 7.748, 5.646], [10.373, 8.489, 12.021], [0.486, 8.895, 6.021], [1.083, 1.294, 14.789], [7.417, 8.614, 11.394], [1.92, 6.02, 6.826], [4.563, 8.34, 8.459], [8.77, 6.579, 11.636], [1.916, 9.595, 5.576], [2.857, 4.41, 9.646], [0.292, 7.362, 5.452], [2.806, 5.876, 12.238], [6.94, 5.091, 16.641], [8.717, 0.44, 6.153], [3.476, 9.358, 6.027], [0.119, 4.393, 5.869], [10.071, 3.192, 6.864], [5.2, 9.989, 13.61], [9.642, 1.796, 6.151], [0.574, 0.648, 8.651], [2.74, 6.6, 13.713], [4.342, 5.496, 11.946], [2.184, 8.531, 15.332], [8.234, 5.179, 7.765], [6.298, 9.026, 16.402], [5.866, 0.78, 7.654], [6.622, 5.967, 23.052], [4.839, 5.584, 19.027], [4.874, 7.081, 22.761], [3.78, 4.192, 17.123], [6.621, 4.594, 24.524], [4.962, 4.212, 20.48], [1.375, 3.304, 24.152], [10.013, 7.353, 17.267], [3.124, 4.595, 24.523], [8.41, 5.988, 19.272], [8.374, 8.554, 24.148], [3.191, 1.781, 19.071], [1.376, 9.809, 22.566], [2.099, 3.476, 18.511], [8.48, 4.426, 20.485], [3.483, 1.983, 16.814], [3.122, 5.967, 23.05], [3.123, 9.844, 24.524], [10.124, 0.721, 23.048], [10.123, 4.597, 24.525], [3.124, 2.154, 24.579], [6.624, 7.404, 24.577], [3.088, 6.815, 19.102], [1.375, 4.558, 22.568], [8.117, 7.785, 16.786], [10.218, 5.688, 20.991], [4.189, 0.396, 14.456], [3.081, 6.18, 17.194], [1.763, 8.317, 19.359], [8.372, 4.559, 22.57], [8.374, 3.303, 24.152], [2.518, 4.152, 15.565], [10.124, 2.155, 24.576], [3.123, 7.403, 24.575], [4.874, 1.832, 22.762], [10.124, 7.406, 24.576], [4.636, 8.181, 19.294], [6.734, 10.175, 14.094], [4.864, 0.478, 18.799], [8.372, 9.808, 22.564], [3.178, 3.062, 20.717], [6.687, 8.556, 20.773], [1.215, 5.798, 18.981], [6.82, 3.267, 20.304], [8.373, 7.083, 22.761], [3.063, 5.723, 20.87], [6.54, 5.697, 20.979], [10.167, 7.053, 19.274], [3.142, 0.248, 20.819], [6.626, 0.561, 20.875], [1.182, 9.934, 20.428], [6.623, 0.718, 23.052], [10.105, 3.346, 19.908], [1.436, 0.724, 18.856], [10.123, 9.847, 24.518], [1.375, 8.554, 24.148], [4.873, 9.805, 22.567], [1.375, 1.835, 22.761], [8.345, 9.883, 20.349], [1.416, 4.32, 20.365], [4.874, 4.556, 22.567], [6.624, 2.154, 24.578], [6.624, 9.845, 24.523], [4.874, 8.551, 24.151], [7.639, 3.909, 17.523], [8.373, 1.834, 22.761], [3.123, 0.718, 23.053], [6.485, 7.029, 19.448], [1.373, 7.084, 22.76], [5.063, 9.811, 20.474], [10.122, 5.969, 23.053], [4.874, 3.302, 24.15], [2.261, 9.079, 12.774], [10.063, 0.536, 20.971], [7.993, 8.456, 18.68], [8.763, 4.382, 10.757], [10.401, 2.138, 17.945], [7.909, 5.916, 15.562], [8.469, 0.776, 18.829], [4.798, 3.108, 18.693], [0.217, 9.835, 14.486], [6.764, 1.956, 18.359], [1.255, 6.162, 15.87], [2.867, 2.292, 14.562], [4.051, 9.928, 16.727], [6.618, 6.514, 17.468], [6.893, 1.133, 16.333], [2.148, 7.002, 11.263], [6.968, 6.4, 13.189], [9.996, 8.622, 20.468]]}, "structure_after_r2SCAN": {"cell_angstrom": [10.5, 10.5, 30.0], "elements": "O O Si O O O O O O Si Si Si Si O O Si O Si O O O Si Si O O Si O O Si O O O O Si O Si Si O O Si O O O O O O O O Si O O O Si O O O O Si Si Si Si O Si Si O O O O O Si O O Hf O O Hf O Hf Hf O O O Hf Hf O O Hf O Hf O Hf O O O Hf O Hf O O O O O Hf O O O O O O O O O O O O O O O O Hf O O Hf Hf O O O Hf O O Hf Hf O O O Hf O O Hf Hf O Hf Hf Hf O O O Pb Pb O O O Pb Ce Pb Ce Pb O O O Pb O", "tags": "110010010100100011101110111010101001111001101001011001010110000100111010212121212121211122222212111112212222111211112111111211222211222212212122111111111111111111", "positions_angstrom": [[4.676, 8.514, 13.977], [4.833, 8.598, 10.106], [0.344, 5.976, 6.348], [9.718, 9.804, 5.537], [4.82, 3.109, 10.763], [4.152, 6.838, 8.035], [7.251, 0.693, 5.421], [8.804, 9.73, 15.919], [0.529, 8.757, 7.655], [7.302, 10.392, 15.792], [0.458, 9.596, 9.027], [3.5, 6.407, 6.608], [1.513, 4.248, 10.543], [6.832, 5.11, 6.898], [0.654, 3.058, 8.08], [5.507, 4.121, 6.767], [6.772, 10.471, 9.876], [9.048, 8.098, 11.1], [7.841, 5.562, 9.253], [6.113, 8.684, 8.041], [3.057, 1.994, 8.852], [4.02, 3.269, 9.353], [5.104, 3.992, 12.114], [4.323, 5.068, 6.151], [1.616, 9.308, 10.143], [1.498, 8.466, 11.515], [0.308, 5.137, 10.083], [5.189, 3.599, 8.275], [1.419, 2.006, 9.024], [5.562, 2.706, 5.895], [6.648, 4.385, 12.367], [8.28, 10.356, 7.624], [5.389, 10.165, 12.109], [6.818, 10.139, 8.308], [4.544, 0.043, 5.505], [6.087, 9.4, 10.867], [3.064, 8.262, 13.99], [1.947, 4.6, 12.122], [9.568, 8.918, 9.752], [5.759, 1.071, 6.058], [3.595, 9.379, 7.655], [1.182, 2.61, 10.528], [5.656, 4.787, 16.37], [9.48, 6.137, 7.278], [4.395, 3.225, 13.342], [8.721, 3.647, 7.628], [3.735, 7.748, 5.646], [10.432, 8.474, 12.028], [0.486, 8.895, 6.021], [1.32, 1.402, 15.069], [7.454, 8.615, 11.41], [1.92, 6.02, 6.826], [4.563, 8.34, 8.459], [8.803, 6.58, 11.637], [1.916, 9.595, 5.576], [2.886, 4.423, 9.637], [0.292, 7.362, 5.452], [2.868, 5.923, 12.252], [7.105, 5.365, 16.822], [8.717, 0.44, 6.153], [3.476, 9.358, 6.027], [0.119, 4.393, 5.869], [10.071, 3.192, 6.864], [5.327, 10.03, 13.713], [9.642, 1.796, 6.151], [0.574, 0.648, 8.651], [2.804, 6.661, 13.726], [4.402, 5.517, 11.969], [2.28, 8.625, 15.349], [8.234, 5.179, 7.765], [6.446, 9.261, 16.613], [5.866, 0.78, 7.654], [6.812, 6.244, 23.29], [5.003, 5.851, 19.264], [5.063, 7.357, 22.999], [3.933, 4.492, 17.366], [6.811, 4.871, 24.762], [5.177, 4.474, 20.7], [1.565, 3.58, 24.39], [10.207, 7.588, 17.474], [3.314, 4.871, 24.761], [8.604, 6.233, 19.489], [8.564, 8.83, 24.386], [3.396, 2.031, 19.288], [1.566, 10.085, 22.803], [2.313, 3.755, 18.733], [8.678, 4.698, 20.73], [3.714, 2.17, 17.076], [3.312, 6.244, 23.287], [3.313, 10.121, 24.762], [10.313, 0.997, 23.286], [10.313, 4.873, 24.763], [3.314, 2.43, 24.816], [6.814, 7.68, 24.815], [3.26, 7.097, 19.336], [1.565, 4.835, 22.806], [8.317, 8.011, 16.968], [10.405, 5.979, 21.227], [4.361, 0.451, 14.61], [3.253, 6.47, 17.414], [1.945, 8.603, 19.596], [8.562, 4.835, 22.807], [8.564, 3.58, 24.389], [2.752, 4.349, 15.788], [10.313, 2.432, 24.814], [3.312, 7.68, 24.812], [5.063, 2.109, 22.999], [10.313, 7.683, 24.814], [4.819, 8.448, 19.545], [6.857, 10.211, 14.221], [5.068, 0.72, 19.006], [8.562, 10.085, 22.802], [3.385, 3.335, 20.942], [6.891, 8.835, 20.983], [1.4, 6.073, 19.216], [7.034, 3.552, 20.445], [8.563, 7.36, 22.998], [3.233, 6.018, 21.11], [6.734, 5.971, 21.21], [10.344, 7.33, 19.492], [3.34, 0.527, 21.05], [6.811, 0.834, 21.122], [1.365, 10.216, 20.667], [6.813, 0.994, 23.289], [10.308, 3.629, 20.15], [1.615, 1.011, 19.102], [10.312, 10.123, 24.755], [1.564, 8.83, 24.386], [5.063, 10.082, 22.805], [1.565, 2.112, 22.999], [8.527, 10.172, 20.558], [1.622, 4.603, 20.6], [5.064, 4.833, 22.804], [6.814, 2.43, 24.815], [6.814, 10.121, 24.761], [5.064, 8.828, 24.388], [7.819, 4.154, 17.663], [8.563, 2.111, 22.998], [3.313, 0.994, 23.29], [6.677, 7.302, 19.667], [1.563, 7.36, 22.997], [5.257, 10.089, 20.709], [10.312, 6.245, 23.29], [5.064, 3.579, 24.388], [2.33, 9.124, 12.779], [10.244, 0.818, 21.199], [8.197, 8.702, 18.883], [8.815, 4.364, 10.739], [10.563, 2.408, 18.188], [8.06, 6.199, 15.755], [8.613, 1.07, 19.025], [4.99, 3.378, 18.909], [0.392, 10.049, 14.532], [6.912, 2.236, 18.441], [1.407, 6.358, 16.068], [3.131, 2.403, 14.874], [4.248, 10.017, 16.942], [6.801, 6.759, 17.698], [7.064, 1.344, 16.412], [2.238, 7.05, 11.262], [7.024, 6.414, 13.142], [10.176, 8.914, 20.675]]}, "run_times": ["melt and quench of 2 cells with the learned potential PET-MAD, 64 runs (162 atoms): 2,190 to 7,304 s each on 4 vCPUs (AMD EPYC, Intel Xeon).", "r²SCAN relaxation, 128 runs (162 atoms): 320 to 14,587 s each on 16 vCPUs (AMD EPYC, Intel Xeon).", "HSE06 single point, 3 runs (162 atoms): 591 to 923 s each on 16 vCPUs (AMD EPYC)."]}